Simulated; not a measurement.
{"formula": "Ru2InSi", "space_group": "P4/mmm", "property": "relaxed structure and formation energy", "method": {"name": "r²SCAN", "program": "dft", "known_error": "On alloys and other crystals with few anions or none in our tests, it missed measured formation enthalpies by 0.05 eV per atom and volumes by 1.5% on average. Its competing phases and elements may have used any of our builds. Put on one zero, their energies agreed within 0.13 meV per atom in nine of ten, but about one magnetic run in fifty ended in another state."}, "notes": ["A learned potential took the relaxation's first steps, and DFT finished it. No distortion of lower symmetry was looked for, except any that an order of spins or orbitals brings, so the crystal may be unstable against one.", "The hull is built from a list of measured and predicted phases of these elements, in the same method. Most of those were relaxed by a learned potential and then loosely by DFT, which in a few left the potential's cell as it was.", "In our tests the cohesive energies of 22 transition metals missed by 0.4 eV per atom on average, and a compound carries its elements' errors in proportion.", "The states at the Fermi level are averaged over about 0.1 eV.", "Our list of phases has no other structure of this formula, so none was compared."], "structure": {"cell": {"a": 2.98, "c": 6.47}, "sites": [["Ru", "2g", 0, 0, 0.2875], ["In", "1c", 0.5, 0.5, 0], ["Si", "1d", 0.5, 0.5, 0.5]], "relaxed_in": "r²SCAN", "before_relaxation": {"source": "a calculated one from the Alexandria database", "space_group": "P4/mmm", "cell": {"a": 2.998, "c": 6.572}, "sites": [["Ru", "2g", 0, 0, 0.2895], ["In", "1c", 0.5, 0.5, 0], ["Si", "1d", 0.5, 0.5, 0.5]]}}, "values": {"formation_energy_eV_per_atom": -0.349, "energy_above_hull_meV_per_atom": 62, "cohesive_energy_eV_per_atom": 5.26, "band_gap_eV": 0.0, "states_at_fermi_level_per_eV_per_atom": 0.53, "unenhanced_sommerfeld_coefficient_mJ_per_K2_per_mol_of_atoms": 1.26, "density_g_per_cm3": 9.97, "volume_Å3_per_atom": 14.36, "magnetic_order": "none", "dimensions_of_bonding": 3, "is_polar": false, "nearest_neighbours_Å": {"Ru–Si": 2.52, "Ru–In": 2.81}, "neighbours": {"Ru": "4 Si at 2.52 Å, 5 Ru (1 at 2.75 and 4 at 2.98 Å) and 4 In at 2.81 Å", "In": "8 Ru at 2.81 Å and 4 In at 2.98 Å", "Si": "8 Ru at 2.52 Å [cube]"}, "shortest_distances_of_other_pairs_Å": {"Si–Si": 2.98, "In–Si": 3.23}, "lowest_mixture_of_other_formulas": [{"formula": "RuSi", "space_group": "P2_13", "share_of_atoms": 0.5, "formation_energy_eV_per_atom": -0.66, "structure_is_from": "the Materials Project"}, {"formula": "RuIn3", "space_group": "P4_2/mnm", "share_of_atoms": 0.333, "formation_energy_eV_per_atom": -0.243, "structure_is_from": "the Materials Project"}, {"formula": "Ru", "share_of_atoms": 0.167}], "energy_above_that_mixture_meV_per_atom": 62}, "notes_on_the_results": {"notes": ["The formation energy is relative to hcp Ru, tetragonal In and diamond Si.", "No lower state came from starting with parallel spins."]}, "run_times": {"relaxation_and_ground_state": ["The learned potential PET-MAD, first guess at the structure, which DFT may not use (4 atoms): 17 s on 4 vCPUs (AMD EPYC).", "r²SCAN single point, 4 runs (4 atoms): from 7 s (576 k-points, light settings) to 13 s (576 k-points, spin-polarised, light settings) on 4 vCPUs (Intel Xeon), summing to 41 s.", "r²SCAN relaxation (4 atoms, 576 k-points, 8 steps): 19 s on 4 vCPUs (Intel Xeon).", "r²SCAN relaxation (4 atoms, 3,388 k-points, 7 steps): 12 s on 16 vCPUs (Intel Xeon).", "r²SCAN single point with band energies (4 atoms, 726 k-points, bands at 325 k-points): 14 s on 4 vCPUs (Intel Xeon).", "Together these used 9.3 vCPU-minutes."]}}